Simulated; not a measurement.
{"formula": "AgCuIrO4", "space_group": "Imma", "property": "Bader charges", "method": {"name": "r²SCAN+U (U = 3 eV on Cu), with Bader's analysis of the density", "program": "our DFT code", "known_error": "In our tests on over 100 crystals, our DFT code's and VASP's mean charges of an element differed by 0.01 e in the median, and by about 0.3 e at most, in perchlorates, where our DFT code's match a calculation with all the electrons."}, "notes": ["Sites are numbered by element in the order of the structure's list, and are given only where an element's atoms differ by 0.05 e or more.", "A Bader charge is not an oxidation state: in a salt it's usually smaller, and in an alloy it also counts how the atoms share the space.", "Our own script averages the atoms' charges, and gives any maximum of the density on a bond between two like atoms of a non-metal or metalloid to those atoms.", "Electrons between the atoms, as in an electride, count as an atom's unless the density has a maximum there.", "The values leave out spin–orbit coupling.", "The remaining notes are on the crystal's structure and ground state.", "The magnetic orders were compared without spin–orbit coupling, which is strong on Ir, and can change which is lowest.", "r²SCAN+U can choose the wrong magnetic order, or give one to a crystal that really has none."], "caution": "The crystal's structure or ground state is in some doubt; see the notes after the results.", "values": {"mean_charges_e": {"Ag": 0.78, "Cu": 1.17, "Ir": 1.95, "O": -0.98}, "charges_of_unlike_sites_e": {"O1": -1.01, "O2": -0.94}, "mean_basin_volumes_Å3": {"Ag": 18.2, "Cu": 10.5, "Ir": 12.0, "O": 11.4}}, "structure": {"cell": {"a": 5.659, "b": 6.187, "c": 9.848}, "sites": [["Ag", "4e", 0, 0.25, 0.6707], ["Cu", "4c", 0.25, 0.25, 0.25], ["Ir", "4a", 0, 0, 0], ["O", "8h", 0, 0.0452, 0.1977], ["O", "8i", 0.2187, 0.25, 0.9881]], "relaxed_in": "r²SCAN+U (U = 3 eV on Cu)", "starting_structure": "a calculated one from the Alexandria database"}, "ground_state": {"method": "r²SCAN+U", "program": "our DFT code", "energy_above_hull_meV_per_atom": 48, "magnetic_order": "ferrimagnetic"}, "notes_on_the_results": {"notes": ["The remaining notes are on the crystal's structure and ground state.", "The crystal comes out as a metal with its U, which suits insulators: a U favours moments, and an order of charges or orbitals that would open a gap can be missed.", "Spin–orbit coupling takes the ground state's density of states at the Fermi level from 0.34 to 0.55 per eV per atom. So large a change may come from a sharp peak, and is then unreliable."]}, "run_times": {"this_property": ["Our DFT code, r²SCAN+U single point with Bader charges (14 atoms, 576 k-points, spin-polarised): 56 s on 16 vCPUs (AMD EPYC)."]}}